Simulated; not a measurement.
{"material": "amorphous Si₅₆Zr₂₃B₂₁ oxynitride with 40% N", "nominal_atomic_percent": {"B": 8.14, "N": 24.49, "O": 36.74, "Si": 21.71, "Zr": 8.92}, "how_its_cells_were_made": "The learned potential PET-MAD-S 1.6 cooled 6 melts of about 98 atoms (starting temperature 4100 to 4400 K) at 110 to 120 K/ps, with its pressure corrected to DFT's, to 45% of their starting temperature, and then to 300 K in a few ps. VASP, in r²SCAN+rVV10 without spin, then relaxed each glass's atoms and volume at 0 K. Springs kept the hot anions from pairing. So fast a quench leaves more disorder than a real glass has, and the composition may really crystallise or unmix.", "cell": "Number 1 of 6. One cell's values scatter about the glass's.", "atoms_in_the_cell": {"B": 8, "N": 24, "O": 36, "Si": 21, "Zr": 9}, "structure": {"method": "A learned potential's quench, last relaxed in r²SCAN+rVV10 by our DFT code.", "cubic_cell_side_angstrom": 10.66, "positions_angstrom": {"B": [[5.24, 0.74, 2.77], [2.41, 3.3, 7.69], [4.11, 1.84, 6.93], [8.1, 0.71, 7.49], [4.85, 3.53, 7.6], [7.7, 4.0, 0.24], [1.43, 1.58, 1.63], [9.82, 1.85, 6.03]], "N": [[10.51, 3.12, 5.92], [3.73, 2.63, 8.08], [9.73, 0.99, 4.83], [7.06, 4.24, 1.49], [5.22, 9.3, 5.51], [3.43, 6.67, 4.33], [2.22, 5.75, 1.82], [2.42, 4.1, 6.46], [4.49, 1.49, 3.78], [5.08, 4.78, 8.12], [8.08, 9.43, 4.25], [9.21, 1.62, 7.32], [5.83, 9.75, 10.52], [5.14, 9.98, 2.57], [3.53, 0.71, 6.31], [10.37, 6.76, 9.89], [5.14, 2.71, 6.39], [0.38, 2.05, 2.5], [6.36, 3.52, 4.02], [2.27, 2.6, 1.07], [1.5, 3.09, 8.74], [7.21, 8.21, 1.76], [8.01, 10.22, 6.59], [9.34, 10.56, 2.1]], "O": [[3.49, 6.76, 7.79], [4.32, 9.61, 8.26], [9.98, 0.88, 10.19], [7.77, 5.85, 3.85], [9.5, 7.91, 2.64], [0.85, 7.07, 6.22], [9.94, 5.43, 5.34], [10.65, 9.31, 5.73], [3.68, 5.55, 10.34], [1.98, 2.09, 4.68], [4.94, 2.22, 10.35], [7.89, 2.82, 10.26], [8.55, 7.67, 6.22], [1.34, 0.27, 1.17], [7.11, 0.87, 8.44], [9.13, 8.92, 8.62], [9.6, 4.59, 8.1], [10.41, 3.78, 0.04], [1.46, 4.56, 3.97], [8.53, 2.46, 2.85], [1.0, 8.83, 8.28], [5.21, 7.33, 9.62], [6.24, 1.52, 2.04], [4.51, 7.61, 1.61], [0.98, 7.22, 3.47], [8.06, 6.61, 8.39], [6.59, 8.62, 7.96], [2.64, 10.19, 3.97], [10.0, 5.59, 1.91], [5.73, 5.68, 5.55], [2.22, 7.83, 0.36], [10.56, 9.07, 0.16], [6.67, 0.97, 4.96], [8.2, 5.23, 10.42], [2.71, 8.89, 6.25], [7.87, 4.24, 6.1]], "Si": [[9.66, 1.33, 3.13], [5.66, 2.23, 4.85], [3.1, 0.95, 4.62], [3.28, 6.72, 0.86], [4.02, 9.78, 6.69], [10.48, 8.36, 9.31], [8.07, 8.08, 7.69], [1.4, 3.49, 5.26], [10.45, 10.62, 0.74], [5.69, 8.91, 1.34], [1.18, 8.53, 6.69], [9.45, 4.36, 6.42], [5.51, 8.87, 9.11], [2.12, 6.04, 3.52], [8.41, 9.15, 2.59], [4.44, 6.08, 8.92], [9.17, 5.79, 9.2], [6.79, 10.04, 5.33], [9.24, 10.14, 5.4], [7.02, 2.96, 2.57], [6.94, 4.88, 4.9]], "Zr": [[9.93, 7.25, 4.84], [10.22, 2.58, 9.12], [6.52, 1.19, 10.29], [8.03, 6.16, 1.9], [3.83, 5.7, 6.14], [0.49, 7.23, 1.32], [0.68, 3.94, 1.73], [3.97, 8.71, 3.9], [3.24, 3.25, 10.13]]}}, "density": {"method": "The volume that VASP's r²SCAN+rVV10 gave after the learned potential's quench.", "known_error": "It was 4% from the measured density (root mean square) in 45 oxide glasses and dense films.", "g_per_cm3": 3.3}, "thermal_conductivity": {"method": "Calculated by the harmonic theory of Allen and Feldman, in r²SCAN+rVV10 without spin, by our plane-wave PAW DFT code. That relaxed the cell's atoms again at its volume, to 0.003 eV/Å, and found its force constants by perturbation theory, at 500 eV and Γ. They were interpolated to 4×4×4 wavevectors, with the long-ranged forces of the Born charges. A mode's diffusivity sums its couplings to the others by the heat flux, and we gave that sum's delta function a Gaussian's standard deviation of 1.6 meV, which is four spacings of the lower half of the modes. The modes have Bose–Einstein statistics, and the structure is frozen at every temperature. Anharmonicity, the long free paths of sound waves, any electrons' heat and a film's interfaces are left out.", "known_error": "It usually reads low, and it failed its check on films. For about 55 bulk oxide glasses at room temperature, it gave a median 0.8 of the measured value, and 0.65 to 1.1 for eight in ten. About a quarter of those were measured as diffusivities, which we multiplied by our own heat capacities. For 19 oxide and nitride films the median was 0.8 too, but that range was 0.5 to 1.6, and it predicted the changes between one laboratory's films no better than assuming none. In–Zn and In–Ga–Zn oxides read 0.45 to 0.75, and no oxide of Hf or Zr could be checked. Other temperatures are nearly unchecked, and the cold values can be much lower still, as Si₃N₄'s was at 100 K.", "at_300_k_w_per_m_k": 0.894, "along_x_y_and_z_at_300_k_w_per_m_k": [0.823, 0.929, 0.93], "by_temperature_w_per_m_k": {"100 K": 0.4, "150 K": 0.582, "200 K": 0.716, "250 K": 0.817, "300 K": 0.894, "400 K": 1.0, "500 K": 1.07, "600 K": 1.11}}, "dielectric_response": {"method": "Perturbation theory in r²SCAN+rVV10 by our DFT code, on a shifted 2×2×2 mesh, with the ions' part from the harmonic modes at Γ. One soft mode can dominate that part in a cell.", "known_error": "These weren't themselves checked against measurements. In 356 oxide cells both constants were a median 2% above those of a method in VASP, whose static constant erred by about 25% against measured oxides. That one was 1.6 to 1.8 times too high for five of nine films with much La or Zr, and only 0.4 to 0.6 of the four highest measured constants, those of Nb₂O₅, SrTa₂O₆, LaLuO₃ and a bismuth borate.", "electronic_dielectric_constant": 3.58, "static_dielectric_constant": 9.1, "mean_born_charges_e": {"B": 2.08, "N": -2.37, "O": -2.04, "Si": 3.43, "Zr": 4.6}}, "run_times": ["r²SCAN+rVV10 relaxation, perturbation theory with a field and Allen–Feldman sums in our DFT code (98 atoms): 384 s on 16 vCPUs (AMD EPYC)."]}